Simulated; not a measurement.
{"formula": "NaNbO3", "space_group": "Pmn2_1", "property": "electric field gradients and quadrupole couplings", "method": {"name": "r²SCAN", "program": "dft", "known_error": "In our tests on 74 crystals, 83 quadrupole couplings of various elements lay typically 10% from the measured ones, and within 25% four times in five, though small ones can be far off."}, "notes": ["The gradients are for atoms at rest. Vzz is the tensor's principal value of largest size. A coupling is the size of eQVzz/h, for the isotope's tabulated quadrupole moment Q (Stone, IAEA, INDC(NDS)-0833, 2021). A site's number counts its element's sites in the structure's order.", "The remaining notes are on the crystal's structure and ground state.", "The gap in r²SCAN is typically 20 to 30% too narrow, by our tests."], "caution": "Some of these results are doubtful; see the notes after them.", "structure": {"cell": {"a": 7.755, "b": 5.549, "c": 5.504}, "sites": [["Na", "2a", 0, 0.2131, 0], ["Na", "2a", 0, 0.7334, 0.4925], ["Nb", "4b", 0.2462, 0.7443, 0.0042], ["O", "2a", 0, 0.2628, 0.5398], ["O", "2a", 0, 0.7667, 0.9089], ["O", "4b", 0.2154, 0.959, 0.2661], ["O", "4b", 0.2165, 0.457, 0.1826]], "relaxed_in": "r²SCAN", "starting_structure": "a calculated one from the Materials Project"}, "values": {"sites": {"Na1": {"Vzz_1e21_V_per_m2": 0.69, "asymmetry": 0.46, "Vzz_axis": "at 88° to its shortest bond (to O)", "isotope": "23Na", "quadrupole_coupling_size_MHz": 1.73, "highest_NQR_line_MHz": 0.896}, "Na2": {"Vzz_1e21_V_per_m2": -0.83, "asymmetry": 0.68, "Vzz_axis": "at 29° to its shortest bond (to O)", "isotope": "23Na", "quadrupole_coupling_size_MHz": 2.09, "highest_NQR_line_MHz": 1.12}, "Nb": {"Vzz_1e21_V_per_m2": -2.47, "asymmetry": 0.8, "isotope": "93Nb", "quadrupole_coupling_size_MHz": 19.1, "highest_NQR_line_MHz": 3.01}, "O1": {"Vzz_1e21_V_per_m2": 1.32, "asymmetry": 0.29, "isotope": "17O", "quadrupole_coupling_size_MHz": 0.815, "highest_NQR_line_MHz": 0.24}, "O2": {"Vzz_1e21_V_per_m2": 2.12, "asymmetry": 0.45, "isotope": "17O", "quadrupole_coupling_size_MHz": 1.31, "highest_NQR_line_MHz": 0.379}, "O3": {"Vzz_1e21_V_per_m2": 1.02, "asymmetry": 0.3, "isotope": "17O", "quadrupole_coupling_size_MHz": 0.631, "highest_NQR_line_MHz": 0.186}, "O4": {"Vzz_1e21_V_per_m2": 1.41, "asymmetry": 0.76, "isotope": "17O", "quadrupole_coupling_size_MHz": 0.871, "highest_NQR_line_MHz": 0.239}}}, "measured": ["Measured on NaNbO3 (Pmc21): field gradient asymmetry 0.7 (for Nb, give or take 0.1, by nuclear magnetic resonance).", "Measured on NaNbO3 (Pmc21): quadrupole coupling 20.3 MHz (for Nb, for ⁹³Nb, by nuclear magnetic resonance)."], "ground_state": {"method": "r²SCAN", "program": "dft", "energy_above_hull_meV_per_atom": 0, "magnetic_order": "none"}, "notes_on_the_results": {"notes": ["Where the asymmetry is near 1, Vzz's sign and axis say little."]}, "run_times": {"this_property": ["r²SCAN single point with electric field gradients (20 atoms, 150 k-points): 24 s on 4 vCPUs (AMD EPYC)."]}}